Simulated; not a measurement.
{"formula": "SrRu2As2", "space_group": "I4/mmm", "property": "electron–phonon coupling and superconductivity", "method": {"name": "Harmonic phonons and their coupling to the electrons by linear response in r²SCAN, without spin–orbit coupling, and then the isotropic Eliashberg equations, with an assumed μ* of 0.13, the conventional value (arXiv:cond-mat/9604124), which we take at the phonons' root mean square energy", "program": "dft", "known_error": "In our tests on 39 superconductors it gave 0.3 to 5.5 times the measured transition temperature, and typically 1.3 times, on 20 its λ was typically 1.5 times the value inferred from experiment, and a few metals that hardly superconduct, or don't, got transitions of up to 12 K."}, "notes": ["The mesh of phonons stands for a supercell 12 Å wide. The electrons' smearing of 0.4 eV, with which the phonons were calculated, can hide a weak charge-density wave. For the sums over the Fermi surface, the phonons and their coupling were interpolated onto a much denser mesh.", "The anisotropic transition temperature is from equations that let the gap vary over the Fermi surface, and follow the density of states away from the Fermi level.", "A transition temperature of zero means that none was found down to 0.1 K."], "structure": {"cell": {"a": 4.165, "c": 11.463}, "sites": [["Sr", "2a", 0, 0, 0], ["Ru", "4d", 0, 0.5, 0.25], ["As", "4e", 0, 0, 0.3565]], "relaxed_in": "r²SCAN", "starting_structure": "a calculated one from the Materials Project"}, "values": {"electron_phonon_coupling_lambda": 0.34, "lambda_by_the_element_that_moves": {"Sr": 0.04, "Ru": 0.17, "As": 0.13}, "three_lowest_branches_share_of_lambda_percent": 57, "most_strongly_coupled_share_of_the_zone_that_gives_half_of_lambda_percent": 33, "superconducting_temperature_K": 0.0, "superconducting_temperature_at_other_mu_star_K": {"0.10": 0.18, "0.16": 0}, "superconducting_temperature_anisotropic_K": 0.13, "sommerfeld_coefficient_with_phonon_enhancement_mJ_per_K2_per_mol_of_formula_units": 5.1, "states_of_both_spins_at_fermi_level_per_eV_per_atom": 0.32, "plasma_energy_eV": 3.4, "root_mean_square_fermi_speed_1e6_m_per_s": 0.53, "coupling_weighted_logarithmic_mean_phonon_energy_meV": 12, "coupling_weighted_root_mean_square_phonon_energy_meV": 16, "lambda_times_mean_square_phonon_energy_meV2": 93, "phonon_energy_below_which_half_of_lambda_lies_meV": 9.4, "highest_phonon_energy_meV": 35}, "measured": ["The measured Sommerfeld coefficient is 4.1 mJ/K² per mole of formula units, below 8 K, from the heat capacity, on a polycrystal (Nath et al., arXiv:0901.4582, 2009).", "A measured coefficient includes the enhancement of the electrons' mass by phonons and by spin fluctuations.", "Measured: Sommerfeld coefficient 0.82 mJ/(K² mol of atoms) (below 8 K, from the heat capacity, on a polycrystal)."], "ground_state": {"method": "r²SCAN", "program": "dft", "energy_above_hull_meV_per_atom": 0, "magnetic_order": "none"}, "notes_on_the_results": {"notes": ["With an eighth of the points on the mesh for the Fermi surface, λ comes out within 1%. The full mesh's density of states is within 3% of the converged one. The phonons' own mesh wasn't refined. At q = (0.5, 0, 0.5) in the reciprocal axes of the cell that is given, where a distortion would double the primitive cell, the phonons are merely interpolated, so an instability there could be missed."]}, "run_times": {"this_property": ["r²SCAN single point, 2 runs (5 atoms): 6 s (100 k-points) and 10 s (864 k-points) on 4 vCPUs (AMD EPYC).", "r²SCAN relaxation (5 atoms, 400 k-points, 2 steps): 10 s on 4 vCPUs (AMD EPYC).", "r²SCAN DFPT electron–phonon coupling with its ground state, Boltzmann resistivity and Eliashberg equations (5 atoms, 432 k-points, 16-point q-mesh, 8,192-point fine k- and q-mesh): 28 min on 60 vCPUs (Intel Xeon).", "Together these used 28 vCPU-hours."]}}